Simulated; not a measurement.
{"series": "Ions by the loss of Cl from RuCl₃₋ₙBrₙ, in the gas", "what_changes": "the number of Cl ligands that Br replaces, n", "about": "These values are gathered from the members' own records, and the series may have further members that aren't given here. A pair of members is compared in the methods that have both. The methods disagree on it if two put it in opposite orders, each by more than any stated margin, and it's otherwise too close to tell if one is within that margin. Signs are counted likewise. A percentage is null where the mean size is within the margin. Agreement between methods doesn't show that they're right.", "quantities": [{"quantity": "the threshold at 0 K of dissociative attachment, with the electron on what is lost, in eV", "methods_and_checks": ["A threshold is the least energy that an electron has to bring for the parts at rest, with no barrier or resonance calculated, and a negative one means that the step gives out energy. Single points in PySCF, in a triple-zeta basis with diffuse functions (quadruple zeta for CCSD(T)), on ωB97X-D3(BJ) structures, with a shared spin–orbit shift and, unless the value is vertical, zero-point energy. A member may never have been made. Each ion has the lowest form that any start reached. Other isomers weren't searched for, and may lie lower. Thresholds of attachment aren't checked against measurements."], "members": [{"member": "e⁻ + RuCl3 → RuCl2 + Cl⁻", "ωB97M-V": -1.29, "PBE0-D3(BJ)": -1.08, "r²SCAN-D4": -0.78, "B2GP-PLYP-D3(BJ)": -1.09, "CCSD(T)": -1.19}, {"member": "e⁻ + RuCl2Br → RuClBr + Cl⁻", "ωB97M-V": -1.21, "PBE0-D3(BJ)": -0.99, "r²SCAN-D4": -0.7, "B2GP-PLYP-D3(BJ)": -0.98, "CCSD(T)": -1.08}, {"member": "e⁻ + RuClBr2 → RuBr2 + Cl⁻", "ωB97M-V": -1.2, "PBE0-D3(BJ)": -0.97, "r²SCAN-D4": -0.68, "B2GP-PLYP-D3(BJ)": -0.93, "CCSD(T)": -1.06}], "agreement": {"margin": 0.05, "all methods": {"on_each_member's_sign": {"agree": 3, "disagree": 0}, "on_each_pair's_order": {"agree": 2, "disagree": 0, "too_close_to_tell": 1}}, "PBE0-D3(BJ) against ωB97M-V": {"on_each_member's_sign": {"agree": 3, "disagree": 0}, "on_each_pair's_order": {"agree": 2, "disagree": 0, "too_close_to_tell": 1}, "mean_difference": 0.22, "mean_absolute_difference_as_percent_of_the_mean_size": 17.8, "mean_absolute_difference_in_changes_between_members_as_percent_of_their_mean_size": 22.2}, "r²SCAN-D4 against ωB97M-V": {"on_each_member's_sign": {"agree": 3, "disagree": 0}, "on_each_pair's_order": {"agree": 2, "disagree": 0, "too_close_to_tell": 1}, "mean_difference": 0.513, "mean_absolute_difference_as_percent_of_the_mean_size": 41.6, "mean_absolute_difference_in_changes_between_members_as_percent_of_their_mean_size": 11.1}, "B2GP-PLYP-D3(BJ) against ωB97M-V": {"on_each_member's_sign": {"agree": 3, "disagree": 0}, "on_each_pair's_order": {"agree": 2, "disagree": 0, "too_close_to_tell": 1}, "mean_difference": 0.233, "mean_absolute_difference_as_percent_of_the_mean_size": 18.9, "mean_absolute_difference_in_changes_between_members_as_percent_of_their_mean_size": 77.8}, "CCSD(T) against ωB97M-V": {"on_each_member's_sign": {"agree": 3, "disagree": 0}, "on_each_pair's_order": {"agree": 2, "disagree": 0, "too_close_to_tell": 1}, "mean_difference": 0.123, "mean_absolute_difference_as_percent_of_the_mean_size": 10.0, "mean_absolute_difference_in_changes_between_members_as_percent_of_their_mean_size": 44.4}}}, {"quantity": "the threshold at 0 K of dissociative ionisation, in eV", "methods_and_checks": ["A threshold is the least energy that an electron has to bring for the parts at rest, with no barrier or resonance calculated, and a negative one means that the step gives out energy. Single points in PySCF, in a triple-zeta basis with diffuse functions (quadruple zeta for CCSD(T)), on ωB97X-D3(BJ) structures, with a shared spin–orbit shift and, unless the value is vertical, zero-point energy. A member may never have been made. Each ion has the lowest form that any start reached. Other isomers weren't searched for, and may lie lower. The check that follows covers only the members that are marked as within it. On 16 measured thresholds of dissociative ionisation (of halomethanes, three hydrides and three carbonyls), ωB97M-V is off by a mean of 0.25 eV (2.1%), which passes the limit of 3% that was set beforehand, as do its trends."], "members": [{"member": "e⁻ + RuCl3 → RuCl2⁺ + Cl + 2 e⁻", "ωB97M-V": 12.07, "PBE0-D3(BJ)": 12.09, "r²SCAN-D4": 12.22, "B2GP-PLYP-D3(BJ)": 12.06, "CCSD(T)": 12.11}, {"member": "e⁻ + RuCl2Br → RuClBr⁺ + Cl + 2 e⁻", "ωB97M-V": 11.97, "PBE0-D3(BJ)": 11.97, "r²SCAN-D4": 12.09, "B2GP-PLYP-D3(BJ)": 11.95, "CCSD(T)": 11.99}, {"member": "e⁻ + RuClBr2 → RuBr2⁺ + Cl + 2 e⁻", "note": "The methods disagree on the spin of RuBr2⁺: the sextet is lower in r²SCAN-D4, by up to 0.02 eV. The relaxed RuBr2⁺ is taken as the quartet in every method.", "ωB97M-V": 11.8, "PBE0-D3(BJ)": 11.8, "r²SCAN-D4": 11.92, "B2GP-PLYP-D3(BJ)": 11.78, "CCSD(T)": 11.81}], "agreement": {"margin": 0.05, "all methods": {"on_each_member's_sign": {"agree": 3, "disagree": 0}, "on_each_pair's_order": {"agree": 3, "disagree": 0}}, "PBE0-D3(BJ) against ωB97M-V": {"on_each_member's_sign": {"agree": 3, "disagree": 0}, "on_each_pair's_order": {"agree": 3, "disagree": 0}, "mean_difference": 0.00667, "mean_absolute_difference_as_percent_of_the_mean_size": 0.1, "mean_absolute_difference_in_changes_between_members_as_percent_of_their_mean_size": 7.4}, "r²SCAN-D4 against ωB97M-V": {"on_each_member's_sign": {"agree": 3, "disagree": 0}, "on_each_pair's_order": {"agree": 3, "disagree": 0}, "mean_difference": 0.13, "mean_absolute_difference_as_percent_of_the_mean_size": 1.1, "mean_absolute_difference_in_changes_between_members_as_percent_of_their_mean_size": 11.1}, "B2GP-PLYP-D3(BJ) against ωB97M-V": {"on_each_member's_sign": {"agree": 3, "disagree": 0}, "on_each_pair's_order": {"agree": 3, "disagree": 0}, "mean_difference": -0.0167, "mean_absolute_difference_as_percent_of_the_mean_size": 0.1, "mean_absolute_difference_in_changes_between_members_as_percent_of_their_mean_size": 3.7}, "CCSD(T) against ωB97M-V": {"on_each_member's_sign": {"agree": 3, "disagree": 0}, "on_each_pair's_order": {"agree": 3, "disagree": 0}, "mean_difference": 0.0233, "mean_absolute_difference_as_percent_of_the_mean_size": 0.2, "mean_absolute_difference_in_changes_between_members_as_percent_of_their_mean_size": 11.1}}}, {"quantity": "the threshold at 0 K of dissociative attachment, with the electron on what remains, in eV", "methods_and_checks": ["A threshold is the least energy that an electron has to bring for the parts at rest, with no barrier or resonance calculated, and a negative one means that the step gives out energy. Single points in PySCF, in a triple-zeta basis with diffuse functions (quadruple zeta for CCSD(T)), on ωB97X-D3(BJ) structures, with a shared spin–orbit shift and, unless the value is vertical, zero-point energy. A member may never have been made. Each ion has the lowest form that any start reached. Other isomers weren't searched for, and may lie lower. Thresholds of attachment aren't checked against measurements."], "members": [{"member": "e⁻ + RuCl3 → RuCl2⁻ + Cl", "ωB97M-V": -0.45, "PBE0-D3(BJ)": -0.03, "r²SCAN-D4": 0.32, "B2GP-PLYP-D3(BJ)": -0.26, "CCSD(T)": -0.32}, {"member": "e⁻ + RuCl2Br → RuClBr⁻ + Cl", "ωB97M-V": -0.44, "PBE0-D3(BJ)": -0.01, "r²SCAN-D4": 0.35, "B2GP-PLYP-D3(BJ)": -0.21, "CCSD(T)": -0.29}, {"member": "e⁻ + RuClBr2 → RuBr2⁻ + Cl", "ωB97M-V": -0.51, "PBE0-D3(BJ)": -0.06, "r²SCAN-D4": 0.32, "B2GP-PLYP-D3(BJ)": -0.23, "CCSD(T)": -0.33}], "agreement": {"margin": 0.05, "all methods": {"on_each_member's_sign": {"agree": 0, "disagree": 3}, "on_each_pair's_order": {"agree": 0, "disagree": 0, "too_close_to_tell": 3}}, "PBE0-D3(BJ) against ωB97M-V": {"on_each_member's_sign": {"agree": 1, "disagree": 0, "too_close_to_tell": 2}, "on_each_pair's_order": {"agree": 0, "disagree": 0, "too_close_to_tell": 3}, "mean_difference": 0.433, "mean_absolute_difference_as_percent_of_the_mean_size": 92.9, "mean_absolute_difference_in_changes_between_members_as_percent_of_their_mean_size": null}, "r²SCAN-D4 against ωB97M-V": {"on_each_member's_sign": {"agree": 0, "disagree": 3}, "on_each_pair's_order": {"agree": 0, "disagree": 0, "too_close_to_tell": 3}, "mean_difference": 0.797, "mean_absolute_difference_as_percent_of_the_mean_size": 170.7, "mean_absolute_difference_in_changes_between_members_as_percent_of_their_mean_size": null}, "B2GP-PLYP-D3(BJ) against ωB97M-V": {"on_each_member's_sign": {"agree": 3, "disagree": 0}, "on_each_pair's_order": {"agree": 0, "disagree": 0, "too_close_to_tell": 3}, "mean_difference": 0.233, "mean_absolute_difference_as_percent_of_the_mean_size": 50.0, "mean_absolute_difference_in_changes_between_members_as_percent_of_their_mean_size": null}, "CCSD(T) against ωB97M-V": {"on_each_member's_sign": {"agree": 3, "disagree": 0}, "on_each_pair's_order": {"agree": 0, "disagree": 0, "too_close_to_tell": 3}, "mean_difference": 0.153, "mean_absolute_difference_as_percent_of_the_mean_size": 32.9, "mean_absolute_difference_in_changes_between_members_as_percent_of_their_mean_size": null}}}]}